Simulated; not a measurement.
{"formula": "Ca5MgTe6", "space_group": "C2/m", "property": "electric field gradients and quadrupole couplings", "method": {"name": "r²SCAN+rVV10", "program": "dft", "known_error": "In our tests on 74 crystals, 83 quadrupole couplings of various elements lay typically 10% from the measured ones, and within 25% four times in five, though small ones can be far off."}, "notes": ["The gradients are for atoms at rest. Vzz is the tensor's principal value of largest size. A coupling is the size of eQVzz/h, for the isotope's tabulated quadrupole moment Q (Stone, IAEA, INDC(NDS)-0833, 2021). A site's number counts its element's sites in the structure's order.", "Spin–orbit coupling is left out, which can move the gradients at and beside Te. In our tests it moved some heavy elements' by next to nothing, and Bi's in Bi₂Se₃ by over half.", "The remaining notes are on the crystal's structure and ground state.", "The gap in r²SCAN+rVV10 is typically 20 to 30% too narrow, by our tests.", "With spin–orbit coupling a gap in r²SCAN+rVV10 is usually too narrow, so it needn't be nearer the real one than the gap without."], "values": {"sites": {"Ca1": {"Vzz_1e21_V_per_m2": 1.01, "asymmetry": 0.3, "isotope": "43Ca", "quadrupole_coupling_size_MHz": 0.996, "highest_NQR_line_MHz": 0.212}, "Ca2": {"Vzz_1e21_V_per_m2": -0.5, "asymmetry": 0.09, "isotope": "43Ca", "quadrupole_coupling_size_MHz": 0.49, "highest_NQR_line_MHz": 0.105}, "Ca3": {"Vzz_1e21_V_per_m2": 0.141, "asymmetry": 0.2, "isotope": "43Ca", "quadrupole_coupling_size_MHz": 0.139, "highest_NQR_line_MHz": 0.03}, "Mg": {"Vzz_1e21_V_per_m2": -0.066, "asymmetry": 0.13, "Vzz_axis": "towards a neighbouring Te", "isotope": "25Mg", "quadrupole_coupling_size_MHz": 0.319, "highest_NQR_line_MHz": 0.095}, "Te1": {"Vzz_1e21_V_per_m2": 6.93, "asymmetry": 0.23}, "Te2": {"Vzz_1e21_V_per_m2": 6.49, "asymmetry": 0.13}}}, "structure": {"cell": {"a": 7.693, "b": 13.328, "c": 7.691, "beta": 109.49}, "sites": [["Ca", "2a", 0, 0, 0], ["Ca", "4g", 0, 0.3307, 0], ["Ca", "4h", 0, 0.166, 0.5], ["Mg", "2d", 0, 0.5, 0.5], ["Te", "4i", 0.2592, 0, 0.7438], ["Te", "8j", 0.2425, 0.3384, 0.7435]], "relaxed_in": "r²SCAN+rVV10", "starting_structure": "a calculated one from the Alexandria database"}, "ground_state": {"method": "r²SCAN+rVV10", "program": "dft", "energy_above_hull_meV_per_atom": 21, "magnetic_order": "none"}, "run_times": {"this_property": ["r²SCAN+rVV10 single point with electric field gradients (12 atoms, 5×5×5 k-mesh): 8 s on 16 vCPUs (AMD EPYC)."]}}